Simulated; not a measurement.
{"formula": "VP2O7", "space_group": "P2_1/c", "property": "magnetic ground state among collinear orders", "method": {"name": "r²SCAN+U (U = 1 eV on V)", "program": "dft", "known_error": "On oxides and halides with a U in our tests, it told rightly whether a magnet has a net moment or is an antiferromagnet in 158 of 184, missed measured ordered moments by 0.3 μB on average, and gave an order to 10 of 11 that really have none. Its competing phases and elements may have used any of our builds. Put on one zero, their energies agreed within 0.13 meV per atom in nine of ten, but about one magnetic run in fifty ended in another state."}, "notes": ["The moments are spins alone, and a site's is that within a sphere whose radius is about 0.4 of its atom's shortest bond.", "A U can give moments to a compound with one d electron that really has none, as it does the metal SrVO₃, and VO₂, whose ions really pair."], "caution": "Some of these results are doubtful; see the notes after them.", "values": {"magnetic_order": "antiferromagnetic", "kind_of_order_is_decided_in_this_method": true, "net_moment_μB_per_formula_unit": 0.0, "site_moments_μB": {"V": [0.8, -0.8]}, "list_of_orders": [{"order": "the ground state's order (spins opposed in none of the V–V pairs at 4.90 Å, all at 4.99 Å, none at 5.04 Å and half at 5.82 Å)", "energy_meV_per_magnetic_atom": -1.1}, {"order": "spins opposed in none of the V–V pairs at 4.90 Å, all at 4.99 Å, all at 5.04 Å and half at 5.82 Å", "energy_meV_per_magnetic_atom": -1.0}, {"order": "spins opposed in all of the V–V pairs at 4.90 Å, none at 4.99 Å, none at 5.04 Å and half at 5.82 Å", "energy_meV_per_magnetic_atom": -0.9}, {"order": "spins opposed in all of the V–V pairs at 4.90 Å, none at 4.99 Å, all at 5.04 Å and half at 5.82 Å", "energy_meV_per_magnetic_atom": -0.6}, {"order": "parallel spins", "energy_meV_per_magnetic_atom": 0}]}, "structure": {"cell": {"a": 8.463, "b": 5.136, "c": 13.257, "beta": 117.74}, "sites": [["V", "4e", 0.2303, 0.2423, 0.4663], ["P", "4e", 0.1977, 0.7326, 0.6151], ["P", "4e", 0.3293, 0.7427, 0.8619], ["O", "4e", 0.0145, 0.7113, 0.1083], ["O", "4e", 0.2123, 0.0471, 0.0857], ["O", "4e", 0.2178, 0.5452, 0.3752], ["O", "4e", 0.2476, 0.5751, 0.0498], ["O", "4e", 0.2553, 0.0298, 0.3544], ["O", "4e", 0.3376, 0.7171, 0.2452], ["O", "4e", 0.4765, 0.2306, 0.0474]], "relaxed_in": "r²SCAN+U (U = 1 eV on V)", "starting_structure": "a calculated one from the Alexandria database"}, "ground_state": {"method": "r²SCAN+U", "program": "dft", "energy_above_hull_meV_per_atom": 0}, "notes_on_the_results": {"notes": ["By their coarse meshes of k-points, the list's energies can be several meV off.", "Spins are parallel out to 4.90 Å, and opposed in all of the V–V pairs at 4.99 Å and in none at 5.04 Å. The spins form (011) layers 2.4 Å apart, two up and two down.", "This is the lowest state found from 14 collinear starts. The list's distances and energies, per V, are from rougher runs with fewer k-points, on the structure relaxed from parallel spins. With the full k-points, and relaxed only where that promised a gain, this state lies 1.1 meV per V below parallel spins. Relaxing this order promised next to no gain, so its structure is the one to which the parallel start relaxed. The list leaves out further states, from +0.2 up.", "The electrons with a U may settle in several states, and this is the lowest that a search found in this cell."]}}